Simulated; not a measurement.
{"property": "hyperfine couplings of a paramagnetic defect, as ESR and ENDOR would see them", "host": "silicon", "formula": "Si", "defect": "an interstitial N", "symbol": "N_i", "charge": 0, "spin_S": "1/2", "method": "Every coupling is calculated by DFT, and not measured, in the plane-wave PAW program VASP 6.6.1 (a patched build), with the tensors as in Szász, Hornos, Marsman and Gali (Phys. Rev. B 88, 075202). Each is under its method's name: the screened hybrid HSE06; DD-PBE0, an unscreened hybrid with a share of 1/ε∞ = 0.089 of exact exchange (with ε∞ from HSE06 in our DFT code); the meta-GGA r²SCAN; or the GGA PBEsol. With less exact exchange a trapped carrier tends to spread further. The cell has 216 sites, on r²SCAN's lattice from our DFT code, with the Γ point alone, a cutoff of 400 eV and the PAW files N and Si_GW. The starting structure and the spin came from an earlier search over sites, shapes and spins, in r²SCAN and HSE06 in our DFT code. HSE06 relaxed it at that spin, aiming at forces under 0.05 eV/Å. Each method was then made self-consistent at that one structure and spin, from HSE06's orbitals. To show the one k-point's error, which is probably smaller in the hybrids, PBEsol was also run on a 2×2×2 Monkhorst–Pack mesh. The contact term includes VASP's perturbative term for the core's polarisation at N, which VASP finds with a GGA's potential in every method. It leaves out the frozen core's polarisation at Si. The calculation is scalar-relativistic, with no spin–orbit coupling, and so has no g shift and no orbital term. It has no vibrations either. Nuclear spins, moments and abundances are from EasySpin's table, after Stone (IAEA INDC(NDS)-0658 and 0650).", "lab_check": "For nuclei other than transition-metal guests' own, the method passed its check against 73 measured couplings of 45 centres: HSE06's median error in a coupling's size was 7%, with 65 within 30%. DD-PBE0's was 7%, r²SCAN's 10% and PBEsol's 19%. HSE06's median error in 16 measured quadrupole couplings' sizes was 8%, and 58 of 71 centres had the point group of their source's model. Signs weren't checked, and many of the measured values were read from abstracts or from others' tables. Another 8 measured centres have no finished calculation.", "known_error": "In tests in HSE06 on a few centres, the largest coupling of the atom with the most spin changed by up to 7% in a cell twice as large (5 centres, in SiC, AlN, Si₃N₄ and HfO₂), by up to 3% with a higher cutoff and finer grids (9 centres), and by under 1% when relaxed further (10). In the first two of those tests, weaker couplings changed by up to 11% and 6%. All of those were at the Γ point. For five more centres in smaller cells of InGaZnO₄, In₂O₃ and ZnO, three of them at a mean-value point, the higher cutoff and finer grids changed none by over 4%. In narrower gaps the spin reaches further, and the errors are larger: for Se⁺ in Si, in PBEsol, 512 sites on a mesh changed the nearest Si's coupling by about 20%, and a weaker one by over a factor of two. Each PAW file was tested on a few small radicals or free ions, against all-electron X2C in PySCF in the same functional, with the coupling's operator by our own code. Each isotope below has VASP's error in a for the worst test with s-like spin, and for the worst with pure p or d spin, whose a comes from polarisation alone, where there was such a test. Those errors are percentages of the all-electron HSE06 value, and a positive one lies on the side away from zero. With p or d spin, much of r²SCAN's and PBEsol's difference from HSE06 in a is this error in the core's treatment, so b and the atoms' spins compare the functionals more fairly. The field gradients weren't tested in that way. Quadrupole couplings of B, Zn, Ga, Ge and In may be somewhat off. Searching 61 defects again, with three times the random moves, found a lower state at 7 of their 183 stable charges (4%).", "definitions": "Couplings are for H = S·A·I, with the state's whole spin S, and include the sign of the isotope's magnetic moment. The isotropic part a is the contact term. The axial part b is half of the dipolar principal value of largest size, so an axial tensor has a + 2b along its axis and a − b across it. At g = 2, 28.0 MHz splits a line by 1 mT. Vzz is the electric field gradient's principal value of largest size, and η is |Vxx − Vyy|/|Vzz|. In the methods other than HSE06, b and Vzz are from the principal values whose axes lie nearest to HSE06's. An atom's spin is the net spin, in electrons, of all the space that is nearer to it than to any other atom, so a vacancy's is shared among its neighbours. The parts by angular momentum are those within its PAW sphere, which misses much of a diffuse orbital and can take in some of a neighbour's. Places are in Å from the defect's middle. They and the axes are in the Cartesian frame of the primitive cell below. A small v is a vacancy.", "structure_in_HSE06": {"in_words": "One N lies between the sites, with 3 Si at 1.73 to 1.78 Å.", "atoms_as_element_x_y_z_spin": ["N 0.00 0.00 0.00 0.02", "Si -0.23 0.24 1.69 0.42", "Si 1.19 -1.19 -0.53 0.02", "Si -1.19 1.18 -0.59 0.03", "Si 2.75 0.03 -1.76 0.01", "Si -0.03 -2.75 -1.76 0.01", "Si 0.05 2.76 -1.78 0.01", "Si -2.76 -0.05 -1.78 0.01"]}, "spin_on_all_atoms_by_element": {"HSE06": {"N": 0.02, "Si": 0.98}, "DD-PBE0": {"N": 0.02, "Si": 0.98}, "r²SCAN": {"N": 0.02, "Si": 0.98}, "PBEsol": {"N": 0.01, "Si": 0.99}, "PBEsol on the mesh": {"N": 0.02, "Si": 0.98}}, "isotopes": {"¹⁴N": {"I": "1", "γ/2π_MHz/T": 3.078, "Q_barn": 0.02044, "natural_abundance_percent": 99.632, "tests_on_radicals": {"with s-like spin": {"all_electron_a_in_HSE06_MHz": 127, "VASP's_error_percent": {"HSE06": 2, "r²SCAN": 13, "PBEsol": 5}}, "with pure p spin": {"all_electron_a_in_HSE06_MHz": 26.2, "VASP's_error_percent": {"HSE06": 6, "r²SCAN": 67, "PBEsol": 22}}, "VASP's_error_in_b_in_HSE06_percent": 3}}, "²⁹Si": {"I": "1/2", "γ/2π_MHz/T": -8.465, "natural_abundance_percent": 4.6832, "tests_on_radicals": {"with s-like spin": {"all_electron_a_in_HSE06_MHz": -416, "VASP's_error_percent": {"HSE06": 1, "r²SCAN": -5, "PBEsol": 2}}, "with pure p spin": {"all_electron_a_in_HSE06_MHz": -145, "VASP's_error_percent": {"HSE06": 3, "r²SCAN": -15, "PBEsol": 8}}, "VASP's_error_in_b_in_HSE06_percent": -1}}}, "about_the_shells": "No symmetry was imposed on the runs. The approximate point group has those of the crystal's operations that keep the nearby atoms within 0.07 Å (0.2 Å in a flexible network, if its bonds match), and the main spins and their couplings within 15%, in HSE06 or on a mesh if one was run. Spins and tensors are averaged over it, since the supercell and its k-point often have less symmetry than the defect. Where they split like nuclei by more than that, the group found is too low. A shell is the nuclei of one element that lie about as far from the defect's middle and whose principal values match within about 5% of the largest, by symmetry or by chance. Its values are their mean, and its place, neighbours and axis are those of one of them. Only the defect's own atoms, those with the most spin and the most strongly coupled are given, and none that lies nearly as close to the defect's image in the next cell. The values are for one frozen structure, whose spin can be gathered on fewer atoms than ESR finds. A real centre that hops or tunnels between like distortions shows their average, and one on another of the host's sites may differ.", "approximate_point_group": "Cs", "shells": [{"nucleus": "¹⁴N", "count": 1, "role": "the defect's own", "caution": "Some of these results are doubtful; see the notes after them.", "place_Å": "0.00 0.00 0.00", "from_the_nearest_atom_with_the_most_spin_Å": 1.73, "neighbours": "3 Si at 1.73 to 1.78 Å", "spin_on_each_atom": {"HSE06": 0.022, "DD-PBE0": 0.018, "r²SCAN": 0.022, "PBEsol": 0.013, "PBEsol on the mesh": 0.02}, "spin_in_its_sphere_in_HSE06": {"s": 0.002, "p": 0.01}, "isotropic_a_MHz": {"HSE06": 5.27, "DD-PBE0": 4.67, "r²SCAN": 7.43, "PBEsol": 3.23, "PBEsol on the mesh": 4.86}, "core's_part_of_a_in_HSE06_MHz": -0.69, "axial_b_MHz": {"HSE06": 1.1, "DD-PBE0": 0.91, "r²SCAN": 0.97, "PBEsol": 0.6, "PBEsol on the mesh": 0.99}, "principal_values_in_HSE06_MHz": [7.47, 4.27, 4.08], "axis_of_b_in_HSE06": "0.71 -0.71 -0.03", "quadrupole_coupling_eQVzz/h_MHz": {"HSE06": -2.5, "DD-PBE0": -2.4, "r²SCAN": -2.39, "PBEsol": -2.2, "PBEsol on the mesh": -2.29}, "η_in_HSE06": 0.75, "notes_on_the_results": {"caution": ["Between the one k-point and the mesh, PBEsol differs by over a third in this shell's largest hyperfine coupling, so every method is rough there."]}}, {"nucleus": "²⁹Si", "count": 1, "role": "the one with the most spin in HSE06", "place_Å": "-0.23 0.24 1.69", "neighbours": "1 N at 1.73 Å and 3 Si at 2.29 to 2.65 Å", "spin_on_each_atom": {"HSE06": 0.424, "DD-PBE0": 0.376, "r²SCAN": 0.409, "PBEsol": 0.292, "PBEsol on the mesh": 0.337}, "spin_in_its_sphere_in_HSE06": {"s": 0.021, "p": 0.147, "d": 0.002}, "isotropic_a_MHz": {"HSE06": -171, "DD-PBE0": -140, "r²SCAN": -196, "PBEsol": -109, "PBEsol on the mesh": -135}, "axial_b_MHz": {"HSE06": -49.0, "DD-PBE0": -43.9, "r²SCAN": -47.8, "PBEsol": -34.3, "PBEsol on the mesh": -39.3}, "principal_values_in_HSE06_MHz": [-269, -122, -122], "axis_of_b_in_HSE06": "0.71 -0.71 0.07"}, {"nucleus": "²⁹Si", "count": 1, "place_Å": "-3.99 3.98 -0.30", "from_the_nearest_atom_with_the_most_spin_Å": 5.66, "neighbours": "4 Si at 2.36 to 2.45 Å", "spin_on_each_atom": {"HSE06": 0.06, "DD-PBE0": 0.059, "r²SCAN": 0.063, "PBEsol": 0.053, "PBEsol on the mesh": 0.058}, "spin_in_its_sphere_in_HSE06": {"s": 0.01, "p": 0.021}, "isotropic_a_MHz": {"HSE06": -90.3, "DD-PBE0": -86.4, "r²SCAN": -94.3, "PBEsol": -79.1, "PBEsol on the mesh": -95.0}, "axial_b_MHz": {"HSE06": -6.58, "DD-PBE0": -6.29, "r²SCAN": -6.68, "PBEsol": -5.6, "PBEsol on the mesh": -5.87}, "principal_values_in_HSE06_MHz": [-103, -84.1, -83.3], "axis_of_b_in_HSE06": "0.57 -0.57 0.59"}, {"nucleus": "²⁹Si", "count": 1, "place_Å": "-2.51 2.51 1.00", "from_the_nearest_atom_with_the_most_spin_Å": 3.29, "neighbours": "4 Si at 2.37 to 2.46 Å", "spin_on_each_atom": {"HSE06": 0.055, "DD-PBE0": 0.054, "r²SCAN": 0.05, "PBEsol": 0.049, "PBEsol on the mesh": 0.058}, "spin_in_its_sphere_in_HSE06": {"s": 0.01, "p": 0.001, "d": 0.007}, "isotropic_a_MHz": {"HSE06": -95.0, "DD-PBE0": -89.3, "r²SCAN": -93.6, "PBEsol": -77.0, "PBEsol on the mesh": -88.3}, "axial_b_MHz": {"HSE06": 3.92, "DD-PBE0": 3.08, "r²SCAN": 4.45, "PBEsol": 1.85, "PBEsol on the mesh": 2.14}, "principal_values_in_HSE06_MHz": [-102, -95.5, -87.2]}, {"nucleus": "²⁹Si", "count": 1, "place_Å": "1.19 -1.19 -0.53", "from_the_nearest_atom_with_the_most_spin_Å": 3.01, "neighbours": "1 N at 1.77 Å and 3 Si at 2.33 to 2.46 Å", "spin_on_each_atom": {"HSE06": 0.015, "DD-PBE0": 0.016, "r²SCAN": 0.016, "PBEsol": 0.016, "PBEsol on the mesh": 0.015}, "spin_in_its_sphere_in_HSE06": {"s": 0.006, "p": 0.004, "d": 0.001}, "isotropic_a_MHz": {"HSE06": -54.8, "DD-PBE0": -57.4, "r²SCAN": -58.6, "PBEsol": -58.8, "PBEsol on the mesh": -51.7}, "axial_b_MHz": {"HSE06": -1.47, "DD-PBE0": -1.41, "r²SCAN": -1.39, "PBEsol": -1.22, "PBEsol on the mesh": -1.42}, "principal_values_in_HSE06_MHz": [-57.7, -53.7, -52.8], "axis_of_b_in_HSE06": "-0.48 0.48 0.74"}, {"nucleus": "²⁹Si", "count": 2, "place_Å": "0.01 -2.78 3.86", "from_the_nearest_atom_with_the_most_spin_Å": 3.72, "neighbours": "4 Si at 2.33 to 2.36 Å", "spin_on_each_atom": {"HSE06": 0.03, "DD-PBE0": 0.03, "r²SCAN": 0.03, "PBEsol": 0.029, "PBEsol on the mesh": 0.03}, "spin_in_its_sphere_in_HSE06": {"s": 0.003, "p": 0.009, "d": 0.001}, "isotropic_a_MHz": {"HSE06": -24.6, "DD-PBE0": -21.2, "r²SCAN": -24.4, "PBEsol": -16.6, "PBEsol on the mesh": -21.8}, "axial_b_MHz": {"HSE06": -3.35, "DD-PBE0": -3.28, "r²SCAN": -3.39, "PBEsol": -3.03, "PBEsol on the mesh": -3.11}, "principal_values_in_HSE06_MHz": [-31.3, -21.7, -20.8], "axis_of_b_in_HSE06": "0.67 -0.44 0.60"}, {"nucleus": "²⁹Si", "count": 1, "caution": "Some of these results are doubtful; see the notes after them.", "place_Å": "-1.19 1.18 -0.59", "from_the_nearest_atom_with_the_most_spin_Å": 2.65, "neighbours": "1 N at 1.78 Å and 4 Si at 2.33 to 2.65 Å", "spin_on_each_atom": {"HSE06": 0.026, "DD-PBE0": 0.026, "r²SCAN": 0.022, "PBEsol": 0.025, "PBEsol on the mesh": 0.03}, "spin_in_its_sphere_in_HSE06": {"s": 0.002, "p": -0.003, "d": 0.007}, "isotropic_a_MHz": {"HSE06": -15.2, "DD-PBE0": -18.1, "r²SCAN": -13.5, "PBEsol": -22.8, "PBEsol on the mesh": -13.9}, "axial_b_MHz": {"HSE06": -1.76, "DD-PBE0": -1.52, "r²SCAN": -2.23, "PBEsol": -1.14, "PBEsol on the mesh": -1.07}, "principal_values_in_HSE06_MHz": [-18.7, -14.6, -12.3], "axis_of_b_in_HSE06": "0.69 -0.69 -0.22", "notes_on_the_results": {"caution": ["Between the one k-point and the mesh, PBEsol differs by over a third in this shell's largest hyperfine coupling, so every method is rough there."]}}, {"nucleus": "²⁹Si", "count": 2, "place_Å": "1.47 1.46 2.62", "from_the_nearest_atom_with_the_most_spin_Å": 2.29, "neighbours": "4 Si at 2.29 to 2.36 Å", "spin_on_each_atom": {"HSE06": 0.028, "DD-PBE0": 0.028, "r²SCAN": 0.022, "PBEsol": 0.027, "PBEsol on the mesh": 0.03}, "spin_in_its_sphere_in_HSE06": {"s": 0.001, "d": 0.005}, "isotropic_a_MHz": {"HSE06": -13.2, "DD-PBE0": -13.6, "r²SCAN": -14.1, "PBEsol": -12.9, "PBEsol on the mesh": -13.1}, "axial_b_MHz": {"HSE06": -1.4, "DD-PBE0": -1.48, "r²SCAN": -1.29, "PBEsol": -1.51, "PBEsol on the mesh": -1.74}, "principal_values_in_HSE06_MHz": [-16.0, -12.2, -11.4], "axis_of_b_in_HSE06": "0.97 0.19 0.14"}], "agreement_between_methods": {"about": "Each is against HSE06. The overlap is 1 − Σ|s − s′|/Σ(|s| + |s′|) over all atoms, and is 1 where their spins are the same. The counts and the mean are over the shells above that have a principal value of 5 MHz or more in HSE06, and the mean is of the changes' sizes, in the principal value whose axis lies nearest to that of HSE06's largest.", "DD-PBE0": {"overlap_of_the_atoms'_spins": 0.94, "shells_with_the_same_sign_of_a": "8 of 8", "same_strongest_shell": true, "mean_change_in_the_largest_principal_value_percent": 9}, "r²SCAN": {"overlap_of_the_atoms'_spins": 0.96, "shells_with_the_same_sign_of_a": "8 of 8", "same_strongest_shell": true, "mean_change_in_the_largest_principal_value_percent": 7}, "PBEsol": {"overlap_of_the_atoms'_spins": 0.84, "shells_with_the_same_sign_of_a": "8 of 8", "same_strongest_shell": true, "mean_change_in_the_largest_principal_value_percent": 22}}, "host_crystal": {"space_group": "Fd-3m", "primitive_cell_Å": ["0.0000 2.7221 -2.7221", "-2.7221 -2.7221 0.0000", "0.0000 2.7221 2.7221"], "supercell_matrix": [[-3, -6, -3], [-3, 0, 3], [-3, 0, -3]], "nearest_image_Å": 16.3}, "run_times": ["a rough start in PBEsol or PBEsol+U, an HSE06 relaxation, and the couplings in HSE06 and then in the three other methods, and in PBEsol on a mesh, in VASP (217 atoms): 4,471 s on 32 vCPUs (Intel Xeon)."]}